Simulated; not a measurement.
{"formula": "Ba2ScMoO6", "space_group": "I4/mmm", "property": "a calculation that gave no result", "of": {"calculation": "magnetocrystalline anisotropy", "settings": {"functional": "r2SCAN", "self-consistent": false}}, "method": {"name": "magnetocrystalline anisotropy, for the crystal as relaxed in r²SCAN+U (U = 2.7 eV on Mo)", "program": "dft"}, "notes": ["The remaining notes are on the crystal's structure and ground state.", "The gap in r²SCAN+U may be too narrow, but a U on Mo or W can also open a gap in a crystal that is really a metal.", "r²SCAN+U can choose the wrong magnetic order, or give one to a crystal that really has none.", "A U can give moments to a compound with one d electron that really has none, as it does the metal SrVO₃, and VO₂, whose ions really pair.", "With a U, an order of the d orbitals can distort a crystal far more than it really does."], "caution": "The crystal's structure or ground state is in some doubt; see the notes after the results.", "structure": {"cell": {"a": 5.835, "c": 8.093}, "sites": [["Ba", "4d", 0, 0.5, 0.25], ["Sc", "2a", 0, 0, 0], ["Mo", "2b", 0, 0, 0.5], ["O", "4e", 0, 0, 0.264], ["O", "8h", 0.2548, 0.2548, 0]], "relaxed_in": "r²SCAN+U (U = 2.7 eV on Mo)", "starting_structure": "a calculated one from the Open Quantum Materials Database"}, "ground_state": {"method": "r²SCAN+U", "program": "dft", "energy_above_hull_meV_per_atom": 0, "magnetic_order": "antiferromagnetic"}, "notes_on_the_results": {"notes": ["The anisotropy is not settled, since r²SCAN loses the gap that the crystal has in its ground state; and since the spins' response to spin–orbit coupling could not be solved in second variation. The finest k-mesh has 84 points, with a smearing of 0.1 eV.", "The remaining notes are on the crystal's structure and ground state.", "The crystal's relaxation began in space group Fm-3m with 10 atoms in the primitive cell, and didn't keep that symmetry.", "Against the structure on which the magnetic orders were first compared, the lowest one's relaxation strains the crystal by up to 1.4% and shifts atoms by up to 0.05 Å."]}, "run_times": {"this_calculation": ["r²SCAN single point with force-theorem magnetic anisotropy, stopped by an error (40 atoms, 36 k-points, spin-polarised): 7.8 min on 16 vCPUs (Intel Xeon).", "r²SCAN single point, 2 runs (40 atoms, spin-polarised): 5.6 min (36 k-points) and 5.9 min (84 k-points) on 16 vCPUs (Intel Xeon).", "pymatgen, Ewald sums of magnetic dipoles: 2 s on 4 vCPUs (AMD EPYC).", "Together these used 5.1 vCPU-hours."]}}